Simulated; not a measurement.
{"formula": "CuZn", "space_group": "Pm-3m", "property": "sound speeds, the Debye temperature, and rough estimates of the thermal conductivity", "method": {"name": "Christoffel's equation for sound, starting from the crystal as relaxed in AM05", "program": "VASP 6.6.1", "run_in": "AM05", "by_quantity": ["Debye temperature, longitudinal speed of sound, transverse speed of sound: AM05, from the elastic constants"], "in_general": "The elastic constants, from strained cells in the ground state's own method, give the speeds and the Debye temperature. Cahill's model gives the conductivity of a glass, and Slack's formula a rough one for the crystal, with no scattering calculated and the anharmonicity guessed from Poisson's ratio. In our test on 51 measured crystals, with r²SCAN's elastic constants, Slack's was typically off by a factor of 2.6, either way. The ground state's own program gives the stresses. Our own scripts fit the elastic constants to them, and apply the published formulas."}, "structure": {"cell": {"a": 2.908}, "sites": [["Cu", "1a", 0, 0, 0], ["Zn", "1b", 0.5, 0.5, 0.5]], "relaxed_in": "AM05", "starting_structure": "a measured one from the Crystallography Open Database"}, "values": {"longitudinal_sound_speed_of_a_polycrystal_in_km/s": 4.64, "shear_sound_speed_of_a_polycrystal_in_km/s": 2.11, "Debye_mean_of_the_sound_speeds_in_km/s": 2.1, "highest_sound_speed_in_any_direction_in_km/s": 5.55, "lowest_sound_speed_in_any_direction_in_km/s": 0.88, "acoustic_impedance_of_a_polycrystal_in_MRayl": 40.4, "Debye_temperature_from_the_elastic_constants_in_K": 271, "least_lattice_thermal_conductivity_at_300_K_by_Cahill's_model_in_W/(m_K)": 0.84, "lattice_thermal_conductivity_at_300_K_by_Slack's_formula_in_W/(m_K)": null}, "notes_on_the_results": {"notes": ["Sound, from the elastic constants by VASP's AM05: in a polycrystal 4.64 km/s lengthwise and 2.11 in shear, from a bulk modulus of 136 GPa, a shear modulus of 38.8 GPa and a density of 8.70 g/cm³. Its acoustic impedance is 40.4 MRayl.", "The three waves' speeds in km/s are 4.08, 3.38 and 3.38 along a. Over all directions they range from 0.88 to 5.55.", "Debye temperature: 271 K, from a mean speed of 2.10 km/s, which is over the single crystal's directions and weights the slowest waves most.", "Cahill's model gives 0.84 W/(m K) at 300 K for the conductivity that its lattice would have as a glass, which is roughly the least that it could have.", "In AM05 it is a metal, whose electrons carry and scatter heat, so Slack's estimate is left out."]}, "run_times": {"this_calculation": ["The learned potential PET-OMat, finite-difference Hessian to precondition DFT's relaxation, 2 runs (2 atoms): 1 s each on 4 vCPUs (Intel Xeon).", "VASP, AM05 relaxation in a fixed cell for the elastic constants, 2 runs (2 atoms, 28×28×28 k-mesh, 1 step): 3.0 to 3.2 min each on 16 vCPUs (AMD EPYC).", "Together these used 99 vCPU-minutes."]}}